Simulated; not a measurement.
{"formula": "CaPt3In6", "space_group": "P2_1/m", "property": "Bader charges", "method": {"name": "r²SCAN, with Bader's analysis of the density", "program": "our DFT code", "known_error": "In our tests on over 100 crystals, our DFT code's and VASP's mean charges of an element differed by 0.01 e in the median, and by about 0.3 e at most, in perchlorates, where our DFT code's match a calculation with all the electrons."}, "notes": ["Sites are numbered by element in the order of the structure's list, and are given only where an element's atoms differ by 0.05 e or more.", "A Bader charge is not an oxidation state: in a salt it's usually smaller, and in an alloy it also counts how the atoms share the space.", "Our own script averages the atoms' charges, and gives any maximum of the density on a bond between two like atoms of a non-metal or metalloid to those atoms.", "Electrons between the atoms, as in an electride, count as an atom's unless the density has a maximum there.", "The values leave out spin–orbit coupling."], "values": {"mean_charges_e": {"Ca": 1.4, "Pt": -1.39, "In": 0.46}, "charges_of_unlike_sites_e": {"Pt1": -1.47, "Pt2": -1.32, "Pt3": -1.39, "In1": 0.44, "In2": 0.63, "In3": 0.5, "In4": 0.33, "In5": 0.63, "In6": 0.25}, "mean_basin_volumes_Å3": {"Ca": 14.0, "Pt": 26.3, "In": 21.1}}, "structure": {"cell": {"a": 9.433, "b": 4.45, "c": 10.477, "beta": 93.36}, "sites": [["Ca", "2e", 0.0976, 0.25, 0.2513], ["Pt", "2e", 0.1175, 0.25, 0.667], ["Pt", "2e", 0.4903, 0.25, 0.329], ["Pt", "2e", 0.7796, 0.25, 0.9595], ["In", "2e", 0.0826, 0.25, 0.9259], ["In", "2e", 0.3709, 0.25, 0.558], ["In", "2e", 0.4058, 0.25, 0.0712], ["In", "2e", 0.6641, 0.25, 0.7114], ["In", "2e", 0.7373, 0.25, 0.2168], ["In", "2e", 0.878, 0.25, 0.5006]], "relaxed_in": "r²SCAN", "starting_structure": "a calculated one from the Alexandria database"}, "ground_state": {"method": "r²SCAN", "program": "our DFT code", "energy_above_hull_meV_per_atom": 78, "magnetic_order": "none"}, "run_times": {"this_property": ["Our DFT code, r²SCAN single point with Bader charges (20 atoms, 216 k-points): 47 s on 16 vCPUs (Intel Xeon)."]}}